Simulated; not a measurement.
{"formula": "Gd2PuO6", "space_group": "P-3m1", "property": "refractive index and optical absorption", "method": {"name": "r²SCAN by independent particles, moved to HSE06's gap, without excitons, local fields, phonons or spin–orbit coupling", "program": "dft", "known_error": "We have no test on magnets, and in our tests on 54 other crystals with direct gaps over 1.2 eV, it missed the refractive index measured below the gap by 3% on average."}, "notes": ["Spin–orbit coupling, which is left out, splits a partly filled f shell, and may change the gap and this spectrum markedly.", "The onsets share the error of HSE06's gap. We have no test on such magnets, and in our tests on four magnetic dioxides of actinides HSE06 missed the measured gap by 0.3 eV on average.", "The remaining notes are on the crystal's structure and ground state.", "A partly filled 5f shell has several states in r²SCAN, and a calculation can end in one that is up to 0.1 eV per atom above the lowest, with another gap and another ranking of the magnetic orders.", "r²SCAN puts the filled 5f levels of plutonium too high and the empty ones too low, so the real gap may be much wider than r²SCAN's, as it was by 1.5 to 2 eV in our tests of three dioxides.", "r²SCAN can choose the wrong magnetic order, or give one to a crystal that really has none."], "caution": "Some of these results are doubtful; see the notes after them.", "structure": {"cell": {"a": 3.873, "c": 9.04}, "sites": [["Gd", "2d", "1/3", "2/3", 0.3394], ["Pu", "1a", 0, 0, 0], ["O", "2c", 0, 0, 0.2144], ["O", "2d", "1/3", "2/3", 0.0589], ["O", "2d", "1/3", "2/3", 0.5957]], "relaxed_in": "r²SCAN", "starting_structure": "a guess, made by putting other elements into another crystal's structure, and relaxing or resizing it with learned potentials"}, "values": {"refractive_index_at_long_wavelengths": 2.48, "electronic_permittivity": 6.13, "refractive_index_at_589_nm": 2.82, "refractive_index_at_589_nm_by_polarisation": {"across c": 2.82, "along c": 2.81}, "birefringence_at_long_wavelengths": 0.173, "birefringence_at_589_nm": 0.313, "abbe_number": null, "onset_of_direct_absorption_at_1_per_μm_eV": 2.26, "onset_above_band_gap_eV": 0.7, "onset_of_direct_absorption_at_10_per_μm_eV": 2.41, "direct_absorption_at_589_nm_per_μm": 0.29, "efficiency_of_an_ideal_solar_cell_0.5_μm_thick_by_direct_absorption_percent": 13.0}, "ground_state": {"method": "r²SCAN", "program": "dft", "energy_above_hull_meV_per_atom": 16, "magnetic_order": "ferromagnetic", "kind_of_order_is_decided_in_this_method": false}, "notes_on_the_results": {"notes": ["Every transition is moved up by 1.35 eV, which makes the least direct gap 1.87 eV, as in HSE06. The band gap in HSE06 is 1.57 eV, and without phonons nothing is absorbed between the two.", "The transition across r²SCAN's least direct gap, at A, is forbidden or nearly so: its Kane energy 2|p|²/m is under 0.01 eV. No transition at that point up to 3.0 eV higher has a mean Kane energy of 1 eV.", "Direct absorption that is under 1 per μm, but can still matter in a thick piece, begins at the least direct gap of 1.87 eV.", "Some polarisation reaches 1 per μm at 2.17 eV, and at 2.37 eV all of them do, a spread of 0.20 eV. By axis, it is first reached at 2.23 eV across c and 2.37 eV along c.", "Up to 9 eV, the mean ε₂, smoothed by 0.1 eV, has 5 peaks, of which the lowest in energy and the most prominent are 4.7 at 3.1 eV, 4.2 at 3.8 eV, 4.8 at 5.0 eV and 4.9 at 8.8 eV.", "Light of 589 nm lies above the direct gap, so the index there is the real part of a complex one, which we haven't tested and which can change fast with the wavelength. The mean index rises by 0.3226 from 656 to 486 nm, for an Abbe number of 5.7, which doesn't count, since the crystal absorbs at or near those wavelengths.", "Sunlight (AM1.5G) offers 26.7 mA/cm² above the band gap of 1.57 eV, of which a film 500 nm thick on a mirror, with no reflection at its front, absorbs 11.3 by direct transitions. With only the radiative loss of a perfect absorber with that gap, a film's efficiency would be 13.0%. With so indirect a gap a real film also absorbs with a phonon's help, as silicon does, and could be far more efficient. That is as uncertain as the absorption near the edge.", "The shift exceeds the gap that it corrects, so the strength of the absorption near the edge is uncertain. Where that absorption is strong, the index is uncertain too, even at long wavelengths. In a magnet one shift for all transitions is crude, and those within an ion's own shell, which colour many such crystals, are missing. Its magnetic order, with its orbitals, has less symmetry than the given structure, and so adds to any difference between polarisations. Domains, or warmth, would average that part out. With Pu, spin–orbit coupling could lower the edge by anything from almost nothing to about 1.2 eV, and no value from this spectrum is corrected for that. If p, d or f levels of Pu form a band edge, spin–orbit coupling mixes them, which can brighten a weak or forbidden transition, though not one that parity forbids, and can shrink the spread between polarisations. r²SCAN misplaces the f levels of Gd and Pu, so the transitions from or to them are unreliable.", "The order of its spins splits polarisations that the given structure makes alike, so the spread of the onsets is unsure, and the birefringence may owe something to that order.", "The remaining notes are on the crystal's structure and ground state.", "The ground state's moments on plutonium are the spins alone, without the orbital moments that spin–orbit coupling brings. The real moments on plutonium, and their order, may be quite different, or they may vanish.", "The magnetic order is undecided, since an order that lay near or below parallel spins in rougher runs has no final run on this structure.", "A distortion to a lower symmetry strains the crystal by up to 1.4% and shifts atoms by up to 0.02 Å, which is averaged out in the structure that is given."]}, "run_times": {"this_property": ["HSE06 single point with band energies, 2 runs (9 atoms, 72 k-points, bands at 3 k-points, spin-polarised): 2.1 to 4.1 min each on 16 vCPUs.", "PBEsol+U single point, 2 runs (9 atoms, 30 k-points, spin-polarised): 28 to 30 s each on 4 vCPUs (Intel Xeon).", "PBEsol+U search for the lowest filling of the orbitals (9 atoms, 30 k-points, spin-polarised, light settings): 2.8 min on 4 vCPUs (Intel Xeon).", "r²SCAN single point with independent-particle optics, 2 runs (9 atoms, 320 k-points, spin-polarised): 47 s (1 k-point for the optics, 49 empty bands) and 2.9 min (63 empty bands, k·p interpolation between the k-points) on 16 vCPUs.", "Together these used 2.9 vCPU-hours."]}}